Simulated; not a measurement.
{"formula": "ZrCo4B4", "space_group": "P4_2/n", "property": "altermagnetism and spin splitting", "method": {"name": "r²SCAN", "program": "dft", "known_error": "Its classing of a given order agreed with a second analysis for all 137 antiferromagnets in our tests, so it is as sure as the calculated order and structure."}, "notes": ["The remaining notes are on the crystal's structure and ground state.", "r²SCAN puts the magnetic metals Cr, Fe and Co too low in energy beside many of their compounds, so one that has been made can seem unstable, most of all where that element is among its competing phases.", "r²SCAN can give a metal moments that are too large, or that the real one lacks, and can choose the wrong order."], "structure": {"origin_choice": 2, "cell": {"a": 4.94, "c": 6.796}, "sites": [["Zr", "2a", 0.25, 0.25, 0.25], ["Co", "8g", 0.0015, 0.2289, 0.6156], ["B", "8g", 0.073, 0.7677, 0.0866]], "relaxed_in": "r²SCAN", "starting_structure": "a calculated one from the Alexandria database"}, "values": {"is_altermagnet": false, "largest_spin_moment_within_a_sphere_μB": 0.7}, "ground_state": {"method": "r²SCAN", "program": "dft", "energy_above_hull_meV_per_atom": 31, "magnetic_order": "antiferromagnetic"}, "notes_on_the_results": {"notes": ["In the calculated order, spins are parallel out to 2.46 Å, and opposed in all of the Co–Co pairs at 2.49 Å and in none at 2.52 Å. The real crystal's pattern can be another.", "It isn't an altermagnet, since a translation takes one spin's atoms to the other's, which makes the two spins' bands the same at every k-point. None of the orders that were searched is one.", "The remaining notes are on the crystal's structure and ground state.", "The crystal's relaxation began in space group P4_2/nmc with 18 atoms in the primitive cell, and didn't keep that symmetry.", "Against the structure on which the magnetic orders were first compared, the lowest one's relaxation shifts atoms by up to 0.11 Å."]}}